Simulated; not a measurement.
{"material": "amorphous Ga₅₀In₅₀ oxide", "family": "amorphous oxide semiconductors", "design": {"base": "In", "second": "Ga", "second_percent": 50, "third": null, "third_percent": 0, "fourth": null, "fourth_percent": 0}, "nominal_atomic_percent": {"Ga": 20.0, "In": 20.0, "O": 60.0}, "method": "One cell of this glass, which learned potentials quenched from the melt and DFT then relaxed. One cell's values scatter about the glass's. Springs kept the hot anions from pairing. So fast a quench leaves more disorder than a real glass has, and the composition may really crystallise or unmix. VASP then calculated the cells in r²SCAN+rVV10 at one k-point, without spin. A cell counts as relaxed if no force is over 0.15 eV/Å. A learned potential proposes how the ions follow a strain or a field, and directions in which it slides are pinned. That can leave one cell's modulus a fifth too high. The moduli are Voigt's averages, an upper bound. Neighbours are counted within 1.32 times the cation's usual distance to its three nearest anions, and their means are over the cations. The mean bond length averages each kind of bond's median. The formation energy is from the elements' crystals and molecules, whose runs had their own cutoff and k-meshes, with no correction. The electrons' responses are plain r²SCAN's. The spectrum is of independent electrons on a finer mesh, with the empty bands raised by HSE06's shift. Tauc's line is fitted where α is 30,000 to 200,000 per cm, and no gap is given where it ends well below the cells' lowest transitions. The index is at 633 nm, from ε∞ in a finite field, with that spectrum's dispersion.", "check_against_measurements": {"summary": "Against measurements on dense films and bulk glasses of oxides and oxynitrides, this method's mean error, and its root-mean-square error in a change, were: density 1% low and 5% (45 cases); Young's modulus 18% low and 21% (29 cases); index 1% high and 3% (34 cases); dielectric constant κ 3% low and 37% (76 cases); Tauc gap 13% low and 23% (31 cases, and 1 with no value). Over amorphous materials of all sorts, they were 1% high and 2% for 50 bond lengths, and 1% high and 13% for 53 coordination numbers. No formation energy or thermal conductivity was compared.", "properties": {"density": {"bar": "met", "least_change_taken_as_resolved": "12%"}, "Young's modulus": {"bar": "missed, with an error in a change of 21% (23% among films), against a bar of 11% and 64% for predicting no change", "least_change_taken_as_resolved": "26%"}, "refractive index": {"bar": "missed, with an error in a change of 4.1% among films, against a bar of 3.5% and 19% for predicting no change", "least_change_taken_as_resolved": "7%"}, "dielectric constant κ": {"bar": "missed, with an error in a change of 37% (45% among films), against a bar of 15% and 90% for predicting no change", "least_change_taken_as_resolved": "57%"}, "mean bond length": {"bar": "missed, with an error in a change of 2.7% among films, against a bar of 2% and 22% for predicting no change", "least_change_taken_as_resolved": "4%"}, "mean coordination number": {"bar": "missed, with an error in a change of 13% (15% among films), against a bar of 10% and 69% for predicting no change", "least_change_taken_as_resolved": "17%"}}}, "atoms_in_the_cell": {"Ga": 20, "In": 20, "O": 60}, "density_g_per_cm3": 6.149, "youngs_modulus_gpa": 113.262, "mean_coordination": 5.175, "mean_bond_length_angstrom": 2.048, "formation_energy_ev_per_atom": -1.899, "bulk_modulus_gpa": 103.798, "shear_modulus_gpa": 42.963, "failures": [], "structure_from_the_learned_potential": {"cubic_cell_side_angstrom": 10.822, "positions_angstrom": {"Ga": [[7.814, 3.322, 9.616], [7.981, 1.052, 6.99], [2.3, 5.776, 6.691], [8.367, 10.714, 4.195], [0.504, 10.736, 8.156], [10.643, 5.237, 5.362], [5.382, 6.549, 5.056], [9.452, 7.881, 1.551], [4.582, 3.455, 0.712], [5.958, 9.122, 5.774], [1.264, 7.405, 3.711], [10.568, 2.55, 0.059], [3.591, 9.462, 3.694], [8.361, 0.299, 9.819], [10.106, 5.853, 9.938], [4.114, 6.84, 10.776], [4.02, 7.646, 7.707], [10.75, 10.685, 1.453], [1.372, 8.066, 9.411], [4.499, 3.987, 3.711]], "In": [[10.434, 2.438, 3.869], [0.38, 10.447, 4.993], [6.263, 9.416, 1.559], [9.622, 8.427, 7.32], [8.586, 7.369, 4.339], [1.676, 4.906, 1.844], [2.373, 2.444, 6.282], [6.571, 6.052, 1.974], [6.85, 2.018, 1.867], [5.166, 3.799, 7.318], [5.195, 1.142, 9.221], [7.727, 5.842, 7.499], [9.378, 4.58, 2.034], [7.579, 3.728, 4.783], [2.976, 1.424, 2.681], [2.986, 9.955, 0.263], [6.325, 8.915, 9.108], [10.366, 3.17, 7.635], [2.38, 4.108, 9.595], [5.298, 1.395, 5.352]], "O": [[9.384, 6.472, 6.132], [7.046, 1.763, 10.475], [2.285, 7.157, 8.048], [5.525, 7.451, 0.947], [10.612, 9.012, 0.832], [2.411, 6.592, 2.615], [9.18, 1.029, 5.492], [10.526, 7.455, 9.074], [7.81, 7.788, 8.162], [7.53, 9.647, 10.697], [7.987, 5.455, 3.447], [9.132, 6.255, 0.689], [6.934, 0.172, 8.325], [9.801, 0.873, 0.189], [1.73, 0.404, 1.362], [9.5, 10.398, 8.41], [4.09, 2.801, 9.859], [1.608, 9.937, 9.377], [9.505, 3.701, 5.661], [0.791, 1.41, 7.121], [1.052, 4.267, 6.539], [9.329, 4.871, 8.575], [8.553, 2.82, 2.983], [1.437, 1.607, 4.438], [6.615, 4.393, 8.733], [1.788, 9.183, 3.948], [0.588, 9.441, 6.787], [9.071, 3.662, 0.117], [4.746, 1.7, 1.437], [6.372, 5.066, 6.018], [8.751, 2.121, 8.435], [4.003, 6.502, 6.245], [3.591, 5.082, 0.289], [7.226, 0.106, 2.729], [4.776, 10.151, 10.067], [6.881, 7.544, 5.575], [6.819, 2.444, 6.393], [3.241, 3.538, 2.439], [2.62, 7.909, 10.766], [1.212, 6.531, 5.36], [4.282, 1.724, 7.271], [10.142, 0.269, 3.181], [0.448, 3.093, 1.661], [0.069, 4.612, 3.584], [4.196, 9.763, 1.993], [4.98, 9.152, 7.317], [3.225, 4.475, 7.777], [0.918, 5.305, 10.632], [5.929, 2.77, 3.77], [5.016, 7.148, 9.159], [4.86, 8.432, 4.443], [9.215, 9.244, 5.053], [0.776, 2.782, 9.396], [5.119, 5.669, 3.493], [6.263, 4.106, 1.197], [3.815, 0.401, 4.342], [3.924, 3.463, 5.356], [6.804, 10.694, 5.489], [7.754, 8.022, 2.398], [10.324, 7.301, 3.129]]}}, "structure_relaxed_by_dft": {"cubic_cell_side_angstrom": 10.789, "positions_angstrom": {"Ga": [[7.801, 3.329, 9.588], [7.971, 1.023, 6.963], [2.289, 5.779, 6.681], [8.363, 10.673, 4.157], [0.504, 10.692, 8.13], [10.614, 5.216, 5.356], [5.36, 6.554, 5.021], [9.397, 7.873, 1.512], [4.565, 3.439, 0.706], [5.96, 9.108, 5.776], [1.258, 7.384, 3.693], [10.558, 2.517, 0.074], [3.583, 9.432, 3.688], [8.33, 0.299, 9.781], [10.022, 5.802, 9.923], [4.109, 6.817, 10.727], [3.961, 7.676, 7.676], [10.738, 10.622, 1.43], [1.321, 8.026, 9.452], [4.487, 4.005, 3.699]], "In": [[10.398, 2.411, 3.875], [0.386, 10.413, 4.995], [6.229, 9.402, 1.552], [9.591, 8.389, 7.294], [8.564, 7.344, 4.325], [1.681, 4.892, 1.853], [2.372, 2.417, 6.246], [6.599, 6.04, 1.913], [6.834, 2.016, 1.855], [5.136, 3.801, 7.3], [5.183, 1.139, 9.184], [7.674, 5.831, 7.473], [9.362, 4.565, 2.042], [7.551, 3.726, 4.771], [2.968, 1.423, 2.672], [2.985, 9.938, 0.253], [6.306, 8.871, 9.102], [10.328, 3.143, 7.606], [2.36, 4.103, 9.564], [5.3, 1.39, 5.338]], "O": [[9.344, 6.439, 6.125], [7.029, 1.758, 10.446], [2.239, 7.144, 8.055], [5.541, 7.441, 0.9], [10.625, 8.941, 0.781], [2.449, 6.557, 2.648], [9.192, 1.03, 5.454], [10.452, 7.403, 9.056], [7.786, 7.759, 8.161], [7.538, 9.601, 10.684], [7.969, 5.436, 3.44], [9.003, 6.233, 0.686], [6.902, 0.153, 8.301], [9.779, 0.844, 0.176], [1.728, 0.42, 1.339], [9.453, 10.365, 8.345], [4.054, 2.775, 9.822], [1.592, 9.906, 9.373], [9.474, 3.682, 5.649], [0.784, 1.392, 7.078], [1.059, 4.245, 6.534], [9.255, 4.817, 8.55], [8.529, 2.804, 2.979], [1.446, 1.599, 4.415], [6.571, 4.391, 8.724], [1.774, 9.167, 3.928], [0.611, 9.385, 6.772], [9.068, 3.655, 0.131], [4.735, 1.674, 1.428], [6.324, 5.054, 5.99], [8.728, 2.092, 8.426], [3.959, 6.548, 6.193], [3.571, 5.065, 0.29], [7.202, 0.114, 2.714], [4.785, 10.117, 10.053], [6.878, 7.518, 5.592], [6.812, 2.442, 6.388], [3.238, 3.529, 2.425], [2.611, 7.883, 10.774], [1.185, 6.54, 5.358], [4.259, 1.721, 7.238], [10.119, 0.236, 3.153], [0.473, 3.053, 1.68], [0.087, 4.593, 3.577], [4.174, 9.732, 1.983], [4.945, 9.177, 7.295], [3.239, 4.521, 7.785], [0.881, 5.288, 10.632], [5.903, 2.761, 3.758], [4.99, 7.125, 9.097], [4.902, 8.428, 4.395], [9.198, 9.207, 5.051], [0.777, 2.768, 9.36], [5.143, 5.673, 3.443], [6.263, 4.09, 1.164], [3.804, 0.406, 4.343], [3.89, 3.507, 5.349], [6.824, 10.676, 5.479], [7.726, 8.03, 2.412], [10.289, 7.267, 3.082]]}}, "run_times": ["melt and quench on the learned potential PET-MAD-S 1.6 (with VASP's single points, to correct its pressure), 6 runs (100 atoms): 2,071 to 4,594 s each on 16 vCPUs (AMD EPYC, Intel Xeon).", "r²SCAN+rVV10 relaxation in VASP, 6 runs (100 atoms): 2,910 to 10,028 s each on 16 vCPUs (AMD EPYC).", "r²SCAN response to a field in VASP, 4 runs (100 atoms): 2,251 to 3,673 s each on 16 vCPUs (AMD EPYC).", "r²SCAN+rVV10 force constants in VASP, 4 runs (100 atoms): 1,287 to 2,218 s each on 16 vCPUs (AMD EPYC).", "r²SCAN+rVV10 elastic constants in VASP, 6 runs (100 atoms): 2,018 to 4,348 s each on 16 vCPUs (AMD EPYC).", "HSE06 levels in VASP, 4 runs (100 atoms): 145 to 327 s each on 16 vCPUs (AMD EPYC).", "r²SCAN optical spectrum in VASP, 4 runs (100 atoms): 1,537 to 2,785 s each on 16 vCPUs (AMD EPYC)."]}